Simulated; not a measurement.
{"step": "SiBrN(CH3)2* → N(CH3)2* + SiBr*", "face": "TiSi(210)", "about": "Part of a network of reactions for the thermal atomic layer deposition of TiSi on itself. The slab was cut from the crystal at rev-vdW-DF2's lattice (a = 6.520, b = 3.632, c = 4.994 Å), and is 8.2 Å thick, with its lowest 56% of atoms held and Si outermost. In rev-vdW-DF2 it had the lowest surface energy of 38 endings of 9 low-index faces that aren't polar, each in its smallest cell, at chemical potentials midway between those of the film's equilibria with its two neighbouring solids. In rev-vdW-DF2's tests of this slab with Cl, CO and an adatom, a finer k-mesh than the energies' moved an energy of adsorption by up to 0.005 eV (0.3%), a wider cell (where the site was the same) by 0.006 eV (0.4%), and more held layers by 0.03 eV (1.6%), where the percentages are of those energies' mean size.", "method": "Plane-wave PAW DFT in our DFT code. rev-vdW-DF2 made the structures and vibrations, from starts that learned potentials proposed, and r²SCAN+rVV10, optB88-vdW and RPBE are single points on those structures. optB88-vdW is close kin to rev-vdW-DF2, so their agreement shows little, and RPBE has no dispersion, so it binds large fragments too weakly. A star marks what is adsorbed. Each fragment is alone in its cell on a clean face, where a film that grows is crowded and rough. Energies are electronic, with no zero-point energy unless they say so. The slab is Ti32Si32, with its lowest 36 atoms held, in a cell of 0.97 nm² by 25 Å, with a dipole correction. Its k-mesh is 2×2 shifted for structures and 3×3 shifted for energies, which are extrapolated from a Gaussian smearing of 0.2 eV. Each energy had a search for lower electronic states. rev-vdW-DF2's also tested for a magnet, and the other methods have spin only where it found one. Wavenumbers are with the slab held still, so by the reduced mass the stretch of a bond to one of its atoms is too low, by up to about half where that atom is much the lighter. Reactants and products are each at their lowest found, and apart, from runs that aren't among those timed here. Atoms count as bonded within 1.22 times the sum of their covalent radii plus 0.1 Å, and hollows of different stacking aren't told apart.", "search": "The learned potential PET-MAD began 18 scans and 40 guesses with the bonds half made, and refined the lowest, which it also tried at 24 other places. Another learned potential climbed from 32 copies of the lowest tops. DFT tried 4 of the lowest paths, and a lower one may exist. Moves between sites and conformers are taken to be faster than the step. One calculator jumped between all these structures, which is the likely cause of any warning on its trajectory's energy.", "known_errors": ["Against 15 barriers of small molecules on Ru, Rh, Ir and NiAl, derived from measurements (three are those of functionals that match molecular beams, one of them RPBE), the mean absolute error was 0.41 eV (46% of the mean size) in rev-vdW-DF2, 0.50 (55%) in r²SCAN+rVV10, 0.35 (39%) in optB88-vdW and 0.16 (18%) in RPBE. On average rev-vdW-DF2 put the 7 from the gas 0.56 eV (77%) too low, the 5 splittings on the surface 0.29 eV (31%) too low and the 3 recombinations 0.28 eV (22%) too high. In rev-vdW-DF2, 29 differences between them of over 0.2 eV (0.87 on average) were 58% off, and 86% had the right sign. So rev-vdW-DF2 missed our pass mark (0.2 eV and 25%, with differences under 50% off and 85% right in sign). RPBE met it. Trends between faces are barely tested. No measured case had a halogen, a precursor or a large ligand, or was on Mo or a silicide.", "A random 162 steps were searched again on PET-MAD alone, about three times as hard and from another seed. In rev-vdW-DF2 its top was over 0.1 eV lower (about 14% of a typical barrier) in 24, and that much higher in 11. Only 10 of the lower ones were converged saddles that lead to the products, and those were at most 0.5 eV lower.", "As a test of the program alone, VASP made r²SCAN+rVV10 single points on the same structures for 1099 steps of smaller fragments without spin. Its barriers differed from our DFT code's by a mean 0.004 eV (0.6% of their mean size), and by at most 0.03."], "outcome": "The top is a saddle that was converged on DFT's forces, with a negative curvature along its mode. DFT relaxations from its two sides gave the structures before and after it. Those could stop at 0.05 eV/Å, so either may be a shelf and no true minimum.", "top_above_the_reactants_eV": {"rev-vdW-DF2": 0.89, "r²SCAN+rVV10": 1.09, "optB88-vdW": 0.85, "RPBE": 0.85, "range": "0.24 eV, 26% of their mean size (0.24 eV without RPBE)"}, "reaction_energy_eV": {"rev-vdW-DF2": 0.54, "r²SCAN+rVV10": 0.62, "optB88-vdW": 0.54, "RPBE": 0.5, "range": "0.12 eV, 22% of their mean size (0.08 eV without RPBE)", "signs": "agree"}, "rates": {"about": "By transition-state theory, at kT/h over the highest in free energy of the top and the two sides, with no tunnelling, diffusion or count of equivalent paths. Where two fragments meet, a constant is per site, and is to be multiplied by both coverages. The adsorbate's atoms vibrate harmonically on a rigid slab, with imaginary modes and those under 50 cm⁻¹ raised to that, which understates the entropy of what is loosely bound.", "°C": [200, 300, 400], "forward": {"rev-vdW-DF2_zero_point_change_to_the_top_eV": -0.07, "rev-vdW-DF2_prefactor_over_the_top_at_300_°C_per_s": "4.3e+13", "log10_rate_constant_per_s": {"rev-vdW-DF2": [4.8, 6.4, 7.5], "r²SCAN+rVV10": [2.7, 4.7, 6.0], "optB88-vdW": [5.2, 6.7, 7.8], "RPBE": [5.3, 6.8, 7.9], "range": [2.6, 2.1, 1.9], "range_without_RPBE": [2.5, 2.0, 1.8]}}, "backward": {"rev-vdW-DF2_zero_point_change_to_the_top_eV": -0.04, "rev-vdW-DF2_prefactor_over_the_top_at_300_°C_per_s": "2.8e+13", "log10_rate_constant_per_s": {"rev-vdW-DF2": [10.1, 10.7, 11.2], "r²SCAN+rVV10": [8.8, 9.7, 10.3], "optB88-vdW": [10.5, 11.1, 11.5], "RPBE": [10.2, 10.8, 11.2], "range": [1.7, 1.4, 1.2], "range_without_RPBE": [1.7, 1.4, 1.2]}}}, "in_rev-vdW-DF2": {"apart": {"SiBrN(CH3)2*": "N to 1 Ti; Si to 1 Si and 2 Ti; Br to 1 Ti", "N(CH3)2*": "N to 1 Si and 1 Ti", "SiBr*": "Si to 1 Si and 2 Ti; Br to 1 Ti"}, "along_the_path": {"before": {"eV_against_the_top_on_the_structures_mesh": -0.88, "parting_N5–Si10_Å": 1.83, "bonded": "N to 1 Ti; Si to 1 Si and 2 Ti; Br to 1 Ti"}, "top": {"eV_against_the_top_on_the_structures_mesh": 0.0, "parting_N5–Si10_Å": 3.11, "bonded": "N to 1 Ti; Si to 1 Si and 2 Ti; Br to 1 Ti"}, "after": {"eV_against_the_top_on_the_structures_mesh": -0.14, "parting_N5–Si10_Å": 4.04, "bonded": "N to 1 Ti; Si to 1 Si and 2 Ti; Br to 1 Ti"}}, "at_the_top": {"bonds_to_the_slab_Å": {"N5–Ti(s)": [1.96], "Si10–Ti(s)": [2.47, 3.06], "Si10–Si(s)": [2.86], "Br11–Ti(s)": [2.65]}, "own_bonds_Å": {"C1–N5": 1.46, "N5–C6": 1.46, "Si10–Br11": 2.43}, "bader_charge_e": -0.78, "bader_charges_e": {"C1": 0.33, "N5": -1.09, "C6": 0.31, "Si10": 0.23, "Br11": -0.57}, "work_function_eV": {"clean": 4.59, "with_it": 4.24}, "d_band_centre_of_the_bonded_atoms_when_clean_eV": 1.03, "largest_move_of_a_slab_atom_Å": 0.41, "wavenumbers_cm-1": "71i 56 61 72 75 100 114 158 172 190 218 267 299 331 499 919 1018 1045 1096 1109 1207 1375 1397 1410 1421 1427 1439 2859 2872 2909 2916 2985 3009", "structure_Å": "C1 0.00 0.00 2.64; H2 -0.18 -0.87 1.99; H3 0.59 -0.33 3.51; H4 -0.98 0.36 3.02; N5 0.69 1.06 1.92; C6 1.00 2.16 2.83; H7 0.07 2.53 3.31; H8 1.47 3.00 2.30; H9 1.68 1.83 3.63; Si10 3.33 -0.54 1.49; Br11 2.93 -2.79 2.34; Ti(s) 0.89 1.35 -0.01; Ti(s) 3.82 0.09 -0.85; Ti(s) 3.19 -3.03 -0.28; Si(s) 5.41 -1.79 -0.01"}}, "run_times": ["a search for a fragment's poses with the learned potential PET-MAD (75 atoms): 359 s on 16 vCPUs (Intel Xeon).", "a search for a step's saddles with the learned potential PET-MAD (75 atoms): 1,057 s on 16 vCPUs (AMD EPYC).", "rev-vdW-DF2 search for a saddle and its ends in our DFT code, with the learned potential PET-MAD choosing the steps, 2 runs (75 atoms): 458 to 1,057 s each on 16 vCPUs (AMD EPYC, Intel Xeon).", "rev-vdW-DF2 relaxation of a slab in our DFT code (64 atoms): 52 s on 16 vCPUs (Intel Xeon).", "rev-vdW-DF2 single point on a slab in our DFT code, with a search for lower electronic states, 3 runs (64 to 75 atoms): 60 to 277 s each on 16 vCPUs (AMD EPYC, Intel Xeon).", "r²SCAN+rVV10 single point on a slab in our DFT code, with a search for lower electronic states, 2 runs (64 to 75 atoms): 133 to 346 s each on 16 vCPUs (AMD EPYC, Intel Xeon).", "optB88-vdW single point on a slab in our DFT code, with a search for lower electronic states, 2 runs (64 to 75 atoms): 49 to 72 s each on 16 vCPUs (AMD EPYC, Intel Xeon).", "RPBE single point on a slab in our DFT code, with a search for lower electronic states, 2 runs (64 to 75 atoms): 23 to 32 s each on 16 vCPUs (AMD EPYC, Intel Xeon).", "searches for saddles and their ends with a learned potential, and not DFT (75 atoms): 28 s on one shared H100.", "rev-vdW-DF2 force constants of an adsorbate by finite differences in our DFT code, 2 runs (75 atoms): 258 to 1,275 s each on 16 vCPUs (AMD EPYC, Intel Xeon)."]}